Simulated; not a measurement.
{"formula": "Eu(SeO3)Cl", "space_group": "Pnma", "property": "altermagnetism and spin splitting", "method": {"name": "r²SCAN", "program": "dft", "known_error": "Its classing of a given order agreed with a second analysis for all 137 antiferromagnets in our tests, so it is as sure as the calculated order and structure."}, "notes": ["These values belong to the calculated collinear order, which may well not be the real one, and another order would have others.", "The remaining notes are on the crystal's structure and ground state.", "r²SCAN puts Eu's filled 4f levels too high, which narrows the gap of a compound of divalent Eu or closes it, and its volume can be 5% too small. It also binds trivalent Eu too weakly, by about 0.6 eV for each Eu atom beyond its usual error, in our test against measurement.", "Beside the open 4f shell of trivalent Ce, Eu or Yb, the gap in r²SCAN usually opens at the 4f levels, and was 4 to 8 times too narrow in our tests on five oxides.", "r²SCAN can choose the wrong magnetic order, or give one to a crystal that really has none."], "caution": "The crystal's structure or ground state is in some doubt; see the notes after the results.", "values": {"is_altermagnet": false, "largest_spin_moment_within_a_sphere_μB": 5.95, "best_other_order_less_best_altermagnet_meV_per_magnetic_atom": -21}, "structure": {"cell": {"a": 7.311, "b": 7.104, "c": 8.96}, "sites": [["Eu", "4c", 0.1107, 0.25, 0.0402], ["Se", "4c", 0.2139, 0.25, 0.6345], ["Cl", "4c", 0.453, 0.25, 0.1794], ["O", "4c", 0.2567, 0.25, 0.8186], ["O", "8d", 0.1422, 0.5754, 0.0715]], "relaxed_in": "r²SCAN", "starting_structure": "a calculated one from the Materials Project"}, "ground_state": {"method": "r²SCAN", "program": "dft", "energy_above_hull_meV_per_atom": 0, "magnetic_order": "antiferromagnetic", "kind_of_order_is_decided_in_this_method": false}, "notes_on_the_results": {"notes": ["In the calculated order, spins are opposed in half of the Eu–Eu pairs at 3.97 Å and in none at 5.24 Å. The real crystal's pattern can be another.", "It isn't an altermagnet, since a translation takes one spin's atoms to the other's, which makes the two spins' bands the same at every k-point. Of the orders that were searched, the best altermagnet lies 21 meV per Eu higher. That compares the best order of each sort on the structure and k-points of the search's rougher runs, and so leaves out what each gains by relaxing.", "The remaining notes are on the crystal's structure and ground state.", "Its Eu has a moment of about 6 μB, which marks it as trivalent, or nearly so. The real trivalent ion has no moment in its ground state, since its orbital moment, which is left out here, cancels its spin. r²SCAN also puts its one empty majority-spin 4f level at or just above the Fermi level, which closes any real gap or makes it far too narrow.", "The magnetic order is undecided, since the states that were compared may fill their orbitals differently.", "In its magnetic order, a distortion strains the crystal by up to 0.4% and shifts atoms by up to 0.03 Å, which is averaged out in the structure that is given."]}}